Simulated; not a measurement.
{"formula": "SrRh6SiBi3", "space_group": "P-6m2", "property": "Bader charges", "method": {"name": "r²SCAN, with Bader's analysis of the density", "program": "our DFT code", "known_error": "In our tests on over 100 crystals, our DFT code's and VASP's mean charges of an element differed by 0.01 e in the median, and by about 0.3 e at most, in perchlorates, where our DFT code's match a calculation with all the electrons."}, "notes": ["A Bader charge is not an oxidation state: in a salt it's usually smaller, and in an alloy it also counts how the atoms share the space.", "Our own script averages the atoms' charges, and gives any maximum of the density on a bond between two like atoms of a non-metal or metalloid to those atoms.", "Electrons between the atoms, as in an electride, count as an atom's unless the density has a maximum there.", "The values leave out spin–orbit coupling."], "values": {"mean_charges_e": {"Sr": 1.34, "Rh": -0.43, "Si": 0.89, "Bi": 0.13}, "mean_basin_volumes_Å3": {"Sr": 17.7, "Rh": 18.1, "Si": 10.0, "Bi": 22.5}}, "structure": {"cell": {"a": 7.675, "c": 3.991}, "sites": [["Sr", "1a", 0, 0, 0], ["Rh", "3j", 0.5168, 0.4832, 0], ["Rh", "3k", 0.215, 0.785, 0.5], ["Si", "1c", "1/3", "2/3", 0], ["Bi", "3k", 0.8094, 0.1906, 0.5]], "relaxed_in": "r²SCAN", "starting_structure": "a calculated one from the Open Quantum Materials Database"}, "ground_state": {"method": "r²SCAN", "program": "our DFT code", "energy_above_hull_meV_per_atom": 34, "magnetic_order": "none"}, "run_times": {"this_property": ["Our DFT code, r²SCAN single point with Bader charges (11 atoms, 637 k-points): 49 s on 4 vCPUs (AMD EPYC)."]}}